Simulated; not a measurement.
{"formula": "Fr3Am(PO4)2", "space_group": "P-3m1", "property": "electric field gradients and quadrupole couplings", "method": {"name": "r²SCAN", "program": "dft", "known_error": "In our tests on 74 crystals, none a known magnet or with a U, 83 quadrupole couplings lay typically 10% from the measured ones, but small ones can be far off, and in four salts with nearly degenerate d orbitals Fe's Mössbauer splittings were mostly 1.6 to 3 times too large."}, "notes": ["The gradients are for atoms at rest. Vzz is the tensor's principal value of largest size. A coupling is the size of eQVzz/h, for the isotope's tabulated quadrupole moment Q (Stone, IAEA, INDC(NDS)-0833, 2021). A site's number counts its element's sites in the structure's order.", "Spin–orbit coupling is left out, which can move the gradients at and beside Am. In our tests it moved some heavy elements' by next to nothing, and Bi's in Bi₂Se₃ by over half.", "We haven't compared a gradient at Fr1 and Fr2 with measurement, so the known error doesn't cover it.", "The gradients are those of the magnetic state, whose order, uneven filling of the orbitals or slight distortion can give a site a gradient or an asymmetry that the structure's symmetry forbids. Where it makes a site's atoms differ, the largest is given. An NQR line leaves out the hyperfine field of that order, which would split it.", "The remaining notes are on the crystal's structure and ground state.", "Nearly all the compounds of Am and Fr from which the hull is built are copies of like elements' compounds, so a missing competing phase is likelier than usual.", "A partly filled 5f shell has several states in r²SCAN, and a calculation can end in one that is up to 0.1 eV per atom above the lowest, with another gap and another ranking of the magnetic orders. In our tests against measurement, r²SCAN bound trivalent americium too weakly, by about 0.8 eV for each Am atom, and tetravalent by 0.4. So it can make americium divalent where it really isn't.", "The ground state's moments on americium are the spins alone, without the orbital moments that spin–orbit coupling brings. In trivalent americium, the usual kind, the orbital moment cancels the spin, so americium may really have no moment.", "r²SCAN puts the filled 5f levels of americium too high and the empty ones too low, so the real gap may be much wider than r²SCAN's, as it was by 1.5 to 2 eV in our tests of three dioxides.", "With spin–orbit coupling a gap in r²SCAN is usually too narrow, so it needn't be nearer the real one than the gap without.", "r²SCAN can choose the wrong magnetic order, or give one to a crystal that really has none."], "caution": "The crystal's structure or ground state is in some doubt; see the notes after the results.", "values": {"sites": {"Fr1": {"Vzz_1e21_V_per_m2": 3.62, "asymmetry": 0.0}, "Fr2": {"Vzz_1e21_V_per_m2": 1.11, "asymmetry": 0.0}, "Am": {"Vzz_1e21_V_per_m2": null}, "P": {"Vzz_1e21_V_per_m2": -1.93, "asymmetry": 0.0}, "O1": {"Vzz_1e21_V_per_m2": 7.53, "asymmetry": 0.0, "Vzz_axis": "along c (towards a neighbouring P)", "isotope": "17O", "quadrupole_coupling_size_MHz": 4.66, "highest_NQR_line_MHz": 1.4}, "O2": {"Vzz_1e21_V_per_m2": 8.91, "asymmetry": 0.07, "Vzz_axis": "towards a neighbouring P", "isotope": "17O", "quadrupole_coupling_size_MHz": 5.51, "highest_NQR_line_MHz": 1.65}}}, "structure": {"cell": {"a": 5.966, "c": 8.664}, "sites": [["Fr", "1a", 0, 0, 0], ["Fr", "2d", "1/3", "2/3", 0.2344], ["Am", "1b", 0, 0, 0.5], ["P", "2d", "1/3", "2/3", 0.708], ["O", "2d", "1/3", "2/3", 0.884], ["O", "6i", 0.1916, 0.8084, 0.6475]], "relaxed_in": "r²SCAN", "starting_structure": "a guess, made by putting other elements into another crystal's structure, with its cell estimated from like compounds, by learned potentials and a fit to DFT's volumes"}, "ground_state": {"method": "r²SCAN", "program": "dft", "energy_above_hull_meV_per_atom": 0, "magnetic_order": "antiferromagnetic", "kind_of_order_is_decided_in_this_method": false}, "notes_on_the_results": {"notes": ["In 10²¹ V/m², Vzz comes out as +21.6 (asymmetry 0.00) at Am. That isn't given as a value, since the f shell may be partly filled, and this calculation can't be relied on for which of its orbitals are filled.", "By Löwdin's projections, O1's p orbital along the axis of Vzz holds 1.59 electrons, and the two across it 1.80 each on average; O2's p orbital along the axis of Vzz holds 1.54 electrons, and the two across it 1.79 each on average. These counts move charge from anions to cations, so they compare only between sites with like neighbours, and to about 0.03 electron. In our tests such counts followed large changes of a gradient, but not always those of about 10%.", "The remaining notes are on the crystal's structure and ground state.", "The magnetic order is undecided, since the lowest states are too close to rank with confidence.", "The gap depends on the order: in r²SCAN and on the same k-points, another state, with a net moment of 6.0 μB per formula unit, has a gap that is 0.08 eV narrower.", "The ground state's band edges weren't searched for again with spin–orbit coupling, so its gap with that may be too wide."]}, "run_times": {"this_property": ["r²SCAN single point with electric field gradients (28 atoms, 144 k-points, spin-polarised): 31 s on 16 vCPUs (AMD EPYC).", "r²SCAN single point (28 atoms, 144 k-points, spin-polarised): 58 s on 16 vCPUs (AMD EPYC).", "Together these used 24 vCPU-minutes."]}}